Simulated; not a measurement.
{"formula": "Sr2MgRh4Ge3", "space_group": "P-4m2", "property": "optical response and colour of a metal", "method": {"name": "r²SCAN", "program": "dft", "known_error": "In our tests on 21 metals, its reflectance near 633 nm missed the measured one by 4 percentage points in the median, but by 19 to 28 in copper, TiN and AuAl₂, and in an earlier test by 38 in VN."}, "notes": ["The spectrum is that of independent particles, without local fields or spin–orbit coupling. The free electrons' damping isn't calculated, but taken as 0.1 eV. The transitions between bands are smeared by 0.1 eV, and their lifetimes, which would smooth peaks and dips, are left out.", "A reflectance is a flat surface's at normal incidence, and the colour is that of its mirror reflection in daylight. They and ε are means over polarisations. The film is free-standing and has that mean ε, and the sunlight is AM1.5G. The sphere is far smaller than the wavelength, and a value for a range is a mean over photon energy. The dip is the lowest clear local minimum from 390 to 750 nm, and its place is only rough.", "The lowest plasmon is taken as the first energy at which ε₁ rises through zero with an ε₂ under 2, or under 5 if that zero is sharp. The strongest peak of energy loss can lie far higher. Over 8 eV ε₁ often grazes zero, so the plasmon can be many eV wide, and another zero could have counted. Its energy hasn't been tested against measurement."], "structure": {"cell": {"a": 4.239, "c": 10.539}, "sites": [["Sr", "2g", 0, 0.5, 0.2539], ["Mg", "1a", 0, 0, 0], ["Rh", "1c", 0.5, 0.5, 0.5], ["Rh", "1d", 0, 0, 0.5], ["Rh", "2g", 0, 0.5, 0.8619], ["Ge", "1b", 0.5, 0.5, 0], ["Ge", "2g", 0, 0.5, 0.6214]], "relaxed_in": "r²SCAN", "starting_structure": "a calculated one from the Alexandria database"}, "values": {"unscreened_plasma_energy_of_free_electrons_eV": 3.76, "least_unscreened_plasma_energy_over_polarisations_eV": 3.6, "polarisation_of_plasmon_and_onset": "none, as they are those of the mean ε", "lowest_plasmon_eV": 14.02, "interband_onset_eV": null, "reflectance_percent": {"450 nm": 56, "550 nm": 52, "633 nm": 57, "650 nm": 57}, "permittivity_at_633_nm": {"ε1": -3.5, "ε2": 18}, "dip_in_reflectance": {"wavelength_nm": 520, "reflectance_percent": 50}, "interband_ε2": {"0.5 eV": 51, "0.75 eV": 46, "1 eV": 35, "1.25 eV": 26, "1.5 eV": 20, "2 eV": 17, "3 eV": 8.8, "5 eV": 4.6}, "plasmonic_quality_−ε1/ε2_at_633_nm": 0.2, "colour_CIELAB": {"L*": 78, "a*": 4, "b*": -2, "C*": 5}, "sunlight_absorbed_by_an_opaque_piece_percent": 41, "daylight_through_a_10_nm_film_percent": 29, "width_of_hyperbolic_range_eV": 0.0, "absorption_of_a_small_sphere_in_water_um2_per_um3": {"400 to 700 nm": 21, "700 to 1350 nm": 5.6}, "mean_interband_ε2_from_800_to_2500_nm": 36}, "ground_state": {"method": "r²SCAN", "program": "dft", "energy_above_hull_meV_per_atom": 17, "magnetic_order": "none"}, "notes_on_the_results": {"notes": ["The free electrons' plasma energy is 3.76 eV (3.8 across c and 3.6 along c). The mean ε₁ first rises through zero at 4.72 eV, but with an ε₂ of 4.6 that is too damped to count as a plasmon. With such a loss a zero counts only if its width is under a fifth of its energy, and this one's width is 3.99 eV. The lowest zero that is sharp, or has little loss, is the plasmon at 14.02 eV.", "Up to 8 eV, the mean ε₂ of the transitions between bands has a local peak of 55 at 0.6 eV. It is already over 1 at 0.3 eV, the lowest energy that is looked at, so no onset is given. A clear window, in which it stays under 1 just above the plasmon, is looked for only where the plasmon lies under 5 eV.", "The absorption of a small sphere of it in water has no strong, clear peak between 0.5 and 5 eV, but rises to 68 μm² per μm³ by 5 eV. The sphere's plasmon needs ε₁ near −3.5 and a small ε₂.", "From 3.79 eV to 5.04 eV, ε₁ is negative for one polarisation and positive for another, and that is the widest of several such stretches. But to count as hyperbolic it has to be larger in size than ε₂ in both, and no such range is 0.05 eV wide. Within that stretch it comes nearest at 4.00 eV, where ε is −2.4 + 5.7i across c and 1.3 + 5.5i along c."]}, "run_times": {"this_property": ["r²SCAN single point with independent-particle optics (10 atoms, 300 k-points, 75-point k-mesh for the optics, 160 bands, k·p interpolation between the k-points): 2.0 min on 4 vCPUs (AMD EPYC)."]}}